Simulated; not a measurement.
{"formula": "Zn2MnTeO6", "space_group": "C2/c", "property": "magnetic ordering temperature, exchange couplings and magnons", "method": {"name": "r²SCAN+U (U = 1.7 eV on Mn) fit to collinear orders' energies, with a classical Monte Carlo", "program": "The DFT code and UppASD 6.0.2", "known_error": "On oxides and fluorides with a U it was mostly too low, and came within a quarter of the measured ordering temperature for 7 of 9 in our first test but only 1 of 11 in a second, where it gave 0.1 to 2 times the measured one, and it was far too high for a ferromagnetic iodide."}, "notes": ["The couplings are from the energies of collinear orders, with the relaxed crystal held. 14 runs were made, in cells of up to 40 atoms. The k-meshes have 45 to 90 points.", "The magnons are from linear spin-wave theory without anisotropy.", "The Curie–Weiss temperature is much rougher than an ordering temperature, and can have the wrong sign where couplings compete.", "A coupling's neighbours are the number of such pairs that an atom of its first site has, on average.", "With the same couplings, quantum spins S would have mean-field and Curie–Weiss temperatures (S + 1)/S times as large as these classical ones.", "With a U the couplings and magnons may still be too strong. Classical spins order too low, which can hide that in the temperature.", "The values leave out spin–orbit coupling.", "The remaining notes are on the crystal's structure and ground state.", "In our tests on oxides of divalent Mn or Ni, the gap in r²SCAN with a U was mostly too narrow, by up to 1.8 eV.", "r²SCAN+U can choose the wrong magnetic order, or give one to a crystal that really has none."], "caution": "Some of these results are doubtful; see the notes after them.", "structure": {"cell": {"a": 9.602, "b": 9.184, "c": 5.418, "beta": 97.12}, "sites": [["Zn", "8f", 0.1822, 0.097, 0.2984], ["Mn", "4e", 0, 0.4146, 0.25], ["Te", "4e", 0, 0.768, 0.25], ["O", "8f", 0.1032, 0.2461, 0.0734], ["O", "8f", 0.1126, 0.3931, 0.6337], ["O", "8f", 0.1264, 0.0906, 0.6381]], "relaxed_in": "r²SCAN+U (U = 1.7 eV on Mn)", "starting_structure": "a calculated one from the Alexandria database"}, "values": {"neel_temperature_K": null, "mean_field_temperature_K": 70, "curie_weiss_temperature_K": -70, "model_keeps_the_order": true, "magnon_bandwidth_meV": 7.2, "fastest_magnon_speed_km_per_s": 2.9, "slowest_magnon_speed_km_per_s": 0.68, "mean_spins_with_what_they_induce_μB": {"Mn": 5.0}, "chief_couplings": [{"pair": "Mn–Mn", "distance_Å": 3.13, "neighbours": 2, "spins": "opposed", "J_meV": -8.9}, {"pair": "Mn–Mn", "distance_Å": 5.42, "neighbours": 2, "spins": "parallel", "J_meV": -0.04}, {"pair": "Mn–Mn", "distance_Å": 6.03, "neighbours": 2, "spins": "opposed", "J_meV": -0.13}, {"pair": "Mn–Mn", "distance_Å": 6.64, "neighbours": 4, "spins": "parallel", "J_meV": 0.02}]}, "ground_state": {"method": "r²SCAN+U", "program": "dft", "energy_above_hull_meV_per_atom": 13, "magnetic_order": "antiferromagnetic"}, "notes_on_the_results": {"notes": ["They are fitted to E = −Σ J e·e over pairs of unit vectors, so a positive J favours parallel spins. There are 5 couplings, out to 6.6 Å, which take in those of longer bonds. Of the couplings, 1 is too small to tell from none, and taken as none. The fit misses the energies by 0.02 meV per spin, where those energies span 18 meV per spin.", "All of one atom's couplings add up to: Mn +18.0 meV. In such a sum each counts as positive where it favours this order. In the model, parallel spins lie 18 meV per spin above this order, with the structure held.", "In the model this order is stable against every small turn, so no spiral, canting or other order lies lower.", "In a classical Monte Carlo (UppASD) it orders at 13 K, against 70 K in mean field. Its couplings of over a twentieth of the strongest join the spins only into chains. The Monte Carlo's figure then rests on what little holds the order together, and on the shape of the sample that was simulated, so it isn't given as a value. Whether and where the real crystal orders would also depend on quantum fluctuations and on the anisotropy, which is left out."]}, "run_times": {"this_property": ["r²SCAN+U single point, 14 runs (spin-polarised): from 15 s (20 atoms, 90 k-points) to 41 s (40 atoms, 45 k-points) on 16 vCPUs, summing to 6.3 min.", "UppASD, classical Heisenberg Monte Carlo temperature scan with the model's ground state and spin waves (2 spins and 10 couplings per cell, supercells of some thousands of spins): 18 s on 16 vCPUs (Intel Xeon).", "Together these used 1.8 vCPU-hours."]}}